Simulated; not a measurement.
{"formula": "KNaAgPS4", "space_group": "I-4", "property": "band gap", "method": {"name": "HSE06, without phonons or spin–orbit coupling, but for the values that name the coupling", "program": "dft", "known_error": "In our tests on 80 compounds of Cu or Ag, HSE06 missed the measured gap by 0.35 eV on average, and was usually too narrow."}, "notes": ["Coordinates of k are in the reciprocal axes of the conventional cell."], "values": {"band_gap_eV": 3.21, "gap_type": "indirect", "valence_top_at": "zone-boundary point k = (0, 0, 1)", "conduction_bottom_at": "Γ", "least_direct_gap_eV": 3.24, "least_direct_gap_at": "zone-boundary point k = (0, 0, 1)", "band_gap_with_spin_orbit_eV": 3.2}, "structure": {"cell": {"a": 6.842, "c": 8.102}, "sites": [["K", "2a", 0, 0, 0], ["Na", "2c", 0, 0.5, 0.25], ["Ag", "2d", 0, 0.5, 0.75], ["P", "2b", 0, 0, 0.5], ["S", "8g", 0.1648, 0.1878, 0.6409]], "relaxed_in": "r²SCAN", "starting_structure": "a calculated one from the Open Quantum Materials Database"}, "ground_state": {"method": "r²SCAN", "program": "dft", "energy_above_hull_meV_per_atom": 0, "band_gap_eV": 2.48, "magnetic_order": "none"}, "notes_on_the_results": {"notes": ["The gap with spin–orbit coupling is HSE06's, less the 0.01 eV that the coupling takes from the gap in r²SCAN on this structure."]}, "run_times": {"this_property": ["HSE06 single point with band energies (8 atoms, 4×4×4 k-mesh, bands at 1 k-point): 18 s on 16 vCPUs (AMD EPYC).", "r²SCAN+SOC single point with band energies (8 atoms, 4×4×4 k-mesh, with a search for the band edges over many further k-points): 13 s on 16 vCPUs (Intel Xeon).", "Together these used 8.3 vCPU-minutes.", "Of these, the runs added for a study of the band edges with spin–orbit coupling (methods run: r²SCAN+SOC) used 3.5 vCPU-minutes.", "A calculation may also rest on runs that weren't added for it."]}}